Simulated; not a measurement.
{"material": "amorphous Si₆₇La₂₃Al₁₀ oxynitride with 29% N", "family": "silicate glasses and oxynitrides", "design": {"base": "Si", "second": "Al", "second_percent": 10, "third": "La", "third_percent": 23, "fourth": null, "fourth_percent": 0, "nitrogen": 29}, "nominal_atomic_percent": {"Al": 3.84, "La": 8.84, "N": 17.86, "O": 43.72, "Si": 25.74}, "method": "One cell of this glass, which learned potentials quenched from the melt and DFT then relaxed. One cell's values scatter about the glass's. Springs kept the hot anions from pairing. So fast a quench leaves more disorder than a real glass has, and the composition may really crystallise or unmix. VASP then calculated the cells in r²SCAN+rVV10 at one k-point, without spin. A cell counts as relaxed if no force is over 0.15 eV/Å. A learned potential proposes how the ions follow a strain or a field, and directions in which it slides are pinned. That can leave one cell's modulus a fifth too high. The moduli are Voigt's averages, an upper bound. Neighbours are counted within 1.32 times the cation's usual distance to its three nearest anions, and their means are over the cations. The mean bond length averages each kind of bond's median. The formation energy is from the elements' crystals and molecules, whose runs had their own cutoff and k-meshes, with no correction. The electrons' responses are plain r²SCAN's. The spectrum is of independent electrons on a finer mesh, with the empty bands raised by HSE06's shift. Tauc's line is fitted where α is 30,000 to 200,000 per cm, and no gap is given where it ends well below the cells' lowest transitions. The index is at 633 nm, from ε∞ in a finite field, with that spectrum's dispersion.", "check_against_measurements": {"summary": "Against measurements on dense films and bulk glasses of oxides and oxynitrides, this method's mean error, and its root-mean-square error in a change, were: density 1% low and 5% (45 cases); Young's modulus 18% low and 21% (29 cases); index 1% high and 3% (34 cases); dielectric constant κ 3% low and 37% (76 cases); Tauc gap 13% low and 23% (31 cases, and 1 with no value). Over amorphous materials of all sorts, they were 1% high and 2% for 50 bond lengths, and 1% high and 13% for 53 coordination numbers. No formation energy or thermal conductivity was compared.", "properties": {"density": {"bar": "met", "least_change_taken_as_resolved": "12%"}, "Young's modulus": {"bar": "missed, with an error in a change of 21% (23% among films), against a bar of 11% and 64% for predicting no change", "least_change_taken_as_resolved": "26%"}, "refractive index": {"bar": "missed, with an error in a change of 4.1% among films, against a bar of 3.5% and 19% for predicting no change", "least_change_taken_as_resolved": "7%"}, "dielectric constant κ": {"bar": "missed, with an error in a change of 37% (45% among films), against a bar of 15% and 90% for predicting no change", "least_change_taken_as_resolved": "57%"}, "Tauc gap": {"bar": "missed, with an error in a change of 23%, against a bar of 9% and 39% for predicting no change", "least_change_taken_as_resolved": "26%"}, "mean bond length": {"bar": "missed, with an error in a change of 2.7% among films, against a bar of 2% and 22% for predicting no change", "least_change_taken_as_resolved": "4%"}, "mean coordination number": {"bar": "missed, with an error in a change of 13% (15% among films), against a bar of 10% and 69% for predicting no change", "least_change_taken_as_resolved": "17%"}}}, "atoms_in_the_cell": {"Al": 4, "La": 8, "N": 18, "O": 43, "Si": 26}, "density_g_per_cm3": 3.513, "youngs_modulus_gpa": 99.244, "mean_coordination": 4.526, "mean_bond_length_angstrom": 1.944, "formation_energy_ev_per_atom": -2.577, "bulk_modulus_gpa": 83.663, "shear_modulus_gpa": 38.103, "failures": [], "structure_from_the_learned_potential": {"cubic_cell_side_angstrom": 11.093, "positions_angstrom": {"Al": [[2.727, 1.502, 0.554], [5.014, 1.141, 3.97], [8.573, 10.587, 10.188], [0.266, 8.486, 10.189]], "La": [[10.53, 0.517, 7.43], [2.404, 6.312, 4.051], [1.245, 3.53, 8.605], [7.653, 5.945, 1.523], [3.118, 10.814, 7.812], [5.486, 9.566, 1.181], [9.396, 7.192, 4.829], [10.602, 3.803, 3.018]], "N": [[0.732, 7.57, 0.647], [9.392, 0.263, 5.048], [6.421, 0.356, 4.891], [0.803, 0.565, 3.439], [7.735, 9.998, 0.669], [3.44, 8.069, 7.692], [2.348, 8.707, 4.313], [10.11, 10.396, 2.255], [1.896, 9.451, 9.687], [5.788, 3.801, 6.575], [11.069, 5.164, 7.364], [1.363, 0.188, 0.611], [5.28, 6.583, 5.761], [5.687, 10.816, 7.616], [0.693, 7.464, 8.737], [3.342, 1.705, 4.671], [3.856, 10.898, 3.066], [7.774, 1.554, 7.032]], "O": [[9.371, 7.853, 1.813], [10.498, 1.852, 1.357], [4.715, 5.104, 10.428], [3.762, 0.103, 10.984], [9.788, 0.804, 10.051], [2.593, 2.056, 2.172], [8.375, 2.679, 0.017], [3.002, 3.022, 10.839], [5.645, 7.48, 0.237], [7.227, 7.27, 3.776], [8.364, 10.367, 8.429], [4.361, 3.013, 8.796], [1.461, 1.24, 8.288], [2.921, 6.393, 1.866], [6.535, 4.705, 4.086], [1.216, 10.077, 6.547], [1.571, 3.929, 4.396], [10.838, 9.208, 4.588], [7.245, 5.677, 10.507], [10.874, 3.238, 10.255], [4.976, 8.501, 3.645], [4.239, 10.064, 5.605], [9.885, 4.787, 4.924], [8.028, 2.53, 4.564], [5.695, 2.746, 11.057], [5.716, 6.829, 8.617], [4.019, 4.456, 4.694], [10.003, 5.445, 1.33], [2.989, 3.248, 6.691], [0.175, 6.509, 3.203], [6.587, 8.894, 5.772], [9.92, 9.336, 10.731], [8.445, 4.254, 6.906], [9.61, 7.462, 6.981], [7.038, 0.882, 9.718], [0.849, 7.356, 5.982], [3.822, 5.384, 7.626], [2.894, 6.995, 10.244], [8.163, 3.834, 2.394], [7.039, 3.333, 8.894], [5.859, 2.366, 3.037], [10.637, 2.71, 6.726], [3.054, 8.903, 0.946]], "Si": [[10.752, 6.839, 1.69], [2.461, 10.151, 0.016], [7.944, 1.067, 5.298], [9.921, 2.171, 10.905], [4.572, 6.865, 7.445], [7.135, 0.325, 8.122], [9.211, 9.402, 1.202], [2.434, 7.339, 0.69], [7.108, 3.274, 3.456], [4.449, 3.536, 10.358], [10.458, 10.694, 3.957], [7.3, 3.218, 7.299], [10.04, 4.204, 6.467], [3.737, 9.548, 4.11], [5.812, 6.331, 10.171], [5.491, 4.917, 5.29], [2.879, 3.26, 5.038], [1.15, 8.903, 5.45], [7.061, 2.453, 10.236], [2.517, 0.962, 3.368], [5.816, 10.328, 6.027], [4.317, 3.851, 7.437], [11.048, 6.828, 7.386], [2.348, 7.898, 8.951], [6.044, 7.777, 4.728], [0.206, 0.442, 1.782]]}}, "structure_relaxed_by_dft": {"cubic_cell_side_angstrom": 11.095, "positions_angstrom": {"Al": [[2.704, 1.512, 0.538], [5.021, 1.134, 3.961], [8.574, 10.582, 10.194], [0.259, 8.473, 10.187]], "La": [[10.531, 0.504, 7.446], [2.415, 6.322, 4.056], [1.263, 3.525, 8.61], [7.667, 5.908, 1.52], [3.114, 10.814, 7.812], [5.476, 9.591, 1.136], [9.403, 7.182, 4.823], [10.635, 3.783, 3.029]], "N": [[0.734, 7.558, 0.645], [9.386, 0.254, 5.07], [6.419, 0.361, 4.907], [0.793, 0.578, 3.442], [7.736, 9.987, 0.671], [3.433, 8.079, 7.682], [2.344, 8.716, 4.311], [10.103, 10.402, 2.26], [1.884, 9.449, 9.681], [5.804, 3.807, 6.58], [0.032, 5.142, 7.349], [1.35, 0.188, 0.613], [5.291, 6.587, 5.76], [5.686, 10.809, 7.631], [0.682, 7.475, 8.721], [3.35, 1.713, 4.655], [3.853, 10.904, 3.058], [7.774, 1.554, 7.049]], "O": [[9.376, 7.845, 1.829], [10.49, 1.861, 1.36], [4.725, 5.117, 10.422], [3.739, 0.115, 10.957], [9.783, 0.802, 10.066], [2.56, 2.065, 2.158], [8.368, 2.689, 0.024], [2.991, 3.044, 10.843], [5.632, 7.499, 0.234], [7.237, 7.272, 3.776], [8.367, 10.366, 8.434], [4.349, 3.025, 8.801], [1.472, 1.231, 8.293], [2.938, 6.398, 1.867], [6.551, 4.707, 4.082], [1.199, 10.086, 6.539], [1.577, 3.934, 4.395], [10.829, 9.211, 4.582], [7.252, 5.7, 10.508], [10.87, 3.238, 10.245], [4.967, 8.496, 3.651], [4.235, 10.076, 5.604], [9.899, 4.77, 4.928], [8.024, 2.541, 4.601], [5.685, 2.746, 11.064], [5.717, 6.86, 8.621], [4.035, 4.459, 4.689], [10.027, 5.43, 1.357], [3.0, 3.254, 6.685], [0.193, 6.53, 3.218], [6.584, 8.898, 5.771], [9.925, 9.335, 10.743], [8.471, 4.257, 6.932], [9.591, 7.392, 6.971], [7.043, 0.878, 9.733], [0.838, 7.364, 5.978], [3.834, 5.391, 7.627], [2.893, 7.001, 10.237], [8.187, 3.812, 2.404], [7.032, 3.332, 8.901], [5.873, 2.359, 3.036], [10.642, 2.693, 6.736], [3.04, 8.911, 0.936]], "Si": [[10.764, 6.839, 1.702], [2.437, 10.155, 0.005], [7.941, 1.068, 5.318], [9.913, 2.179, 10.908], [4.574, 6.878, 7.444], [7.135, 0.326, 8.133], [9.212, 9.397, 1.211], [2.437, 7.339, 0.685], [7.124, 3.265, 3.466], [4.444, 3.55, 10.365], [10.449, 10.705, 3.962], [7.314, 3.224, 7.306], [10.061, 4.196, 6.477], [3.734, 9.559, 4.106], [5.816, 6.352, 10.171], [5.508, 4.921, 5.29], [2.893, 3.265, 5.029], [1.139, 8.908, 5.438], [7.056, 2.455, 10.243], [2.512, 0.971, 3.362], [5.814, 10.332, 6.036], [4.328, 3.858, 7.437], [11.054, 6.805, 7.382], [2.341, 7.9, 8.939], [6.045, 7.781, 4.724], [0.197, 0.447, 1.783]]}}, "run_times": ["melt and quench on the learned potential PET-MAD-S 1.6 (with VASP's single points, to correct its pressure), 6 runs (99 to 104 atoms): 6,233 to 8,960 s each on 4 vCPUs (AMD EPYC).", "r²SCAN+rVV10 relaxation in VASP, 6 runs (99 to 104 atoms): 308 to 1,253 s each on 16 vCPUs (AMD EPYC, Intel Xeon).", "r²SCAN response to a field in VASP, 4 runs (99 to 104 atoms): 1,102 to 2,530 s each on 16 vCPUs (AMD EPYC, Intel Xeon).", "r²SCAN+rVV10 force constants in VASP, 4 runs (99 to 104 atoms): 581 to 986 s each on 16 vCPUs (AMD EPYC, Intel Xeon).", "r²SCAN+rVV10 elastic constants in VASP, 6 runs (99 to 104 atoms): 805 to 1,287 s each on 16 vCPUs (AMD EPYC, Intel Xeon).", "HSE06 levels in VASP, 4 runs (99 to 104 atoms): 145 to 332 s each on 16 vCPUs (AMD EPYC, Intel Xeon).", "r²SCAN optical spectrum in VASP, 4 runs (99 to 104 atoms): 499 to 823 s each on 16 vCPUs (AMD EPYC, Intel Xeon).", "r²SCAN response to a field in VASP (again, by damped steps, as the Born charges had missed their sum rule) (104 atoms): 3,522 s on 16 vCPUs (AMD EPYC)."]}